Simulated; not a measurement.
{"formula": "MgZn2MoN4", "space_group": "I-42m", "property": "effective masses", "method": {"name": "r²SCAN without spin–orbit coupling or phonons, as the bare bands' conductivity masses, averaged over each edge's carriers at 300 K", "program": "The DFT code and BoltzTraP2 26.3.1", "known_error": "In our tests against HSE06 with spin–orbit coupling, r²SCAN's mean masses were 8% off for the electrons of 12 semiconductors and 13% off for the holes of nine, which were mostly too light."}, "notes": ["A carrier's mass is the harmonic mean over directions.", "The distance to the next band is the least at one k-point, among the states within 0.1 eV of the edge.", "Coordinates of k are in the reciprocal axes of the conventional cell.", "The remaining notes are on the crystal's structure and ground state.", "The gap in r²SCAN is typically 20 to 30% too narrow, by our tests."], "values": {"electron_mass_mₑ": 0.69, "electron_masses_by_direction_mₑ": {"in the ab plane": 0.95, "along c": 0.45}, "electron_density_of_states_mass_mₑ": 0.7, "effective_density_of_conduction_states_at_300_K_per_cm3": 1.5e+19, "conduction_bottom_at": "zone-boundary point k = (0, 0, 1)", "distance_to_the_next_conduction_band_eV": 0.7, "hole_mass_mₑ": 1.1, "hole_masses_by_direction_mₑ": {"in the ab plane": 1.1, "along c": 1.2}, "hole_density_of_states_mass_mₑ": 1.8, "effective_density_of_valence_states_at_300_K_per_cm3": 6.1e+19, "valence_top_at": "zone-boundary point k = (0, 0, 1)", "distance_to_the_next_valence_band_eV": 0.0}, "structure": {"cell": {"a": 4.69, "c": 8.945}, "sites": [["Mg", "2a", 0, 0, 0], ["Zn", "4d", 0, 0.5, 0.25], ["Mo", "2b", 0, 0, 0.5], ["N", "8i", 0.23, 0.23, 0.3803]], "relaxed_in": "r²SCAN", "starting_structure": "a calculated one from the Alexandria database"}, "ground_state": {"method": "r²SCAN", "program": "dft", "energy_above_hull_meV_per_atom": 12, "magnetic_order": "none"}, "notes_on_the_results": {"notes": ["Two bands meet at the valence top, to within 5 meV."]}, "run_times": {"this_property": ["r²SCAN single point with band energies, 4 runs (8 atoms, 5×5×5 k-mesh): from 7 s (bands at 30 k-points) to 16 s (bands at 208 k-points) on 4 vCPUs (AMD EPYC), summing to 45 s.", "r²SCAN single point with band energies, 2 runs (8 atoms, 5×5×5 k-mesh, bands at 320 k-points): 5 to 12 s each on 16 vCPUs (AMD EPYC).", "BoltzTraP2, band interpolation and Boltzmann transport (8 atoms, 4 bands, 494 irreducible k-points): 34 s on 4 vCPUs (AMD EPYC).", "Together these used 9.8 vCPU-minutes."]}}